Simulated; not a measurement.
{"fragment": "SiHCl3", "formula": "SiHCl3", "face": "C49-TiSi₂(021)", "about": "Part of a network of reactions for the thermal atomic layer deposition of TiSi2 on itself. The slab was cut from the crystal at rev-vdW-DF2's lattice (a = 3.537, b = 13.585, c = 3.572 Å), and is 8.6 Å thick, with its lowest 56% of atoms held and Si outermost. In rev-vdW-DF2 it had the lowest surface energy, by only 0.1%, of 34 endings of 9 low-index faces that aren't polar, each in its smallest cell, at chemical potentials midway between those of the film's equilibria with its two neighbouring solids. In rev-vdW-DF2's tests of this slab with Cl, CO and an adatom, a finer k-mesh than the energies' moved an energy of adsorption by up to 0.010 eV (0.7%), a wider cell (where the site was the same) by 0.01 eV (0.8%), and more held layers by 0.04 eV (3.3%), where the percentages are of those energies' mean size. By rev-vdW-DF2's static energies this ending would take up more Si even at the film's Si-poor limit, so a lone fragment here binds to a face that would probably be partly covered. The solid TiSi2 of a cycle's reactions is the usual form, against which this one's static energy is -0.015 eV an atom in rev-vdW-DF2. The film is taken to be this form of the crystal, though it may grow in another, or be amorphous.", "method": "Plane-wave PAW DFT. rev-vdW-DF2 made the structures and vibrations, from starts that learned potentials proposed, and r²SCAN+rVV10, optB88-vdW and RPBE are single points on those structures. optB88-vdW is close kin to rev-vdW-DF2, so their agreement shows little, and RPBE has no dispersion, so it binds large fragments too weakly. A star marks what is adsorbed. Each fragment is alone in its cell on a clean face, where a film that grows is crowded and rough. Energies are electronic, with no zero-point energy unless they say so. The slab is Ti30Si60, with its lowest 50 atoms held, in a cell of 1.36 nm² by 27.5 Å, with a dipole correction. Its k-mesh is 2×2 shifted for structures and 3×3 for energies, which are extrapolated from a Gaussian smearing of 0.2 eV. Each energy had a search for lower electronic states. rev-vdW-DF2's also tested for a magnet, and the other methods have spin only where it found one. Free molecules and solids were relaxed in rev-vdW-DF2 too, in cells and meshes of their own, and each method has one cutoff for them and the slab. Atoms count as bonded within 1.22 times the sum of their covalent radii plus 0.1 Å, and hollows of different stacking aren't told apart. Wavenumbers are with the slab held still, so by the reduced mass the stretch of a bond to one of its atoms is too low, by up to about half where that atom is much the lighter.", "search": "The learned potential PET-MAD relaxed 112 starts, which were made by bringing the free molecule down onto the face, so a form that lies behind a barrier isn't among them. It then tried 64 changes to the lowest. Another learned potential relaxed 144 more starts. DFT relaxed 5 of the proposed structures.", "known_errors": ["Against 9 binding energies of H, O and small molecules on Ru, Rh and Ir, derived from measurements, the mean absolute error was 0.33 eV (29% of the mean size) in rev-vdW-DF2, 0.49 (43%) in r²SCAN+rVV10, 0.33 (29%) in optB88-vdW and 0.29 (25%) in RPBE. In rev-vdW-DF2, all of them were too strong. RPBE's error is mostly that of NH₃ and two alkanes, which it binds too weakly or not at all. In rev-vdW-DF2, 7 differences between them of over 0.2 eV (0.61 on average) were 25% off, and 100% had the right sign. So rev-vdW-DF2 missed our pass mark (0.2 eV and 25%, with differences under 50% off and 85% right in sign). Trends between faces are barely tested. No measured case had a halogen, a precursor or a large ligand, or was on Mo or a compound.", "A random 75 early fragments were searched again, about three times as hard and from another seed. In rev-vdW-DF2 that found a state over 0.1 eV lower (3% of a mean formation energy) in 6 of them, by at most 0.8 eV. The larger ones among them had had about 50 to 65 starts on PET-MAD, where later ones have 112."], "adsorption_energy_eV": {"reaction": "SiHCl3(g) → SiHCl3*", "rev-vdW-DF2": -0.34, "r²SCAN+rVV10": -0.35, "optB88-vdW": -0.45, "RPBE": 0.19, "range": "0.64 eV, 192% of their mean size (0.11 eV without RPBE)", "signs": "differ, but only by RPBE's"}, "formation_energy_eV": {"reaction": "3 HCl(g) + SiH4(g) → SiHCl3* + 3 H2(g)", "rev-vdW-DF2": -2.76, "r²SCAN+rVV10": -2.88, "optB88-vdW": -2.94, "RPBE": -1.95, "range": "0.99 eV, 38% of their mean size (0.18 eV without RPBE)", "signs": "agree"}, "desorption": {"about": "Whole, by detailed balance with an ideal gas, assuming that every collision sticks with no barrier, on 15 sites a nm². It may react sooner. The adsorbate's atoms vibrate harmonically on a rigid slab, with imaginary modes and those under 50 cm⁻¹ raised to that, which understates the entropy of what is loosely bound.", "°C": [200, 300, 400], "rev-vdW-DF2_zero_point_change_on_adsorbing_eV": 0.02, "free_energy_of_adsorption_at_10_Pa_eV": {"rev-vdW-DF2": [0.85, 1.08, 1.31], "r²SCAN+rVV10": [0.85, 1.08, 1.31], "optB88-vdW": [0.74, 0.98, 1.21]}, "log10_rate_constant_per_s": {"rev-vdW-DF2": [12.9, 13.3, 13.6], "r²SCAN+rVV10": [12.8, 13.3, 13.6], "optB88-vdW": [11.8, 12.4, 12.8], "range": [1.1, 0.9, 0.8]}, "unbound_at_this_structure_or_too_weakly_bound_for_a_rate_in": ["RPBE"]}, "in_rev-vdW-DF2": {"bonded": "no bond to the slab", "bonds_to_the_slab_Å": "none, and the nearest contact is 3.84 Å", "own_bonds_Å": {"Cl1–Si2": 2.04, "Si2–H3": 1.48, "Si2–Cl4": 2.04, "Si2–Cl5": 2.05}, "bader_charge_e": -0.05, "bader_charges_e": {"Cl1": -0.75, "Si2": 2.81, "H3": -0.62, "Cl4": -0.74, "Cl5": -0.75}, "work_function_eV": {"clean": 4.95, "with_it": 4.7}, "largest_move_of_a_slab_atom_Å": 0.02, "wavenumbers_cm-1": "4 10 13 35 37 38 163 163 233 467 560 567 763 771 2235", "poses_and_their_eV_above_it_on_the_structures_mesh": [["no bond to the slab", 0.0], ["no bond to the slab", 0.04]], "structure_Å": "Cl1 0.00 0.00 3.17; Si2 -0.48 -1.87 3.85; H3 -0.54 -1.86 5.32; Cl4 0.94 -3.21 3.25; Cl5 -2.30 -2.42 3.10"}, "run_times": ["a search for a fragment's poses with the learned potential PET-MAD (95 atoms): 489 s on 16 vCPUs (AMD EPYC).", "relaxations with a learned potential, and not DFT (95 atoms): 15 s on one shared H100.", "rev-vdW-DF2 relaxation of a slab, 6 runs (90 to 95 atoms): 52 to 268 s each on 16 vCPUs (AMD EPYC, Intel Xeon).", "rev-vdW-DF2 single point on a slab, with a search for lower electronic states, 3 runs (90 to 95 atoms): 22 to 345 s each on 16 vCPUs (AMD EPYC).", "r²SCAN+rVV10 single point on a slab, with a search for lower electronic states, 2 runs (90 to 95 atoms): 124 to 254 s each on 16 vCPUs (AMD EPYC, Intel Xeon).", "optB88-vdW single point on a slab, with a search for lower electronic states, 2 runs (90 to 95 atoms): 64 to 68 s each on 16 vCPUs (AMD EPYC, Intel Xeon).", "RPBE single point on a slab, with a search for lower electronic states, 2 runs (90 to 95 atoms): 38 to 50 s each on 16 vCPUs (AMD EPYC, Intel Xeon).", "rev-vdW-DF2 force constants of an adsorbate by finite differences in the DFT code (95 atoms): 443 s on 16 vCPUs (AMD EPYC)."]}